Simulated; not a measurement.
{"formula": "TmMoO4Cl", "space_group": "C2/m", "property": "phonon spectrum", "method": {"name": "harmonic phonons by finite displacements in r²SCAN", "program": "Our DFT code for the forces and phonopy 4.13 for the interpolation, with our own scripts for the force constants and sums", "known_error": "In our tests of r²SCAN on insulators without moments, the highest optical frequency at Γ, without any longitudinal shift, was typically 1.3% from the measured one (91 crystals) and the entropy at 298 K 1.2% (62), with nine in ten within about 6 and 4%, but one soft polar mode was 30% too low."}, "notes": ["The force constants are from frozen waves at 6 distinct wavevectors, on a superlattice that is at least 12 Å across.", "The LO–TO splitting is from Born charges and ε∞ found by perturbation theory in our DFT code with r²SCAN.", "The optical frequencies at Γ are without the shift of the longitudinal modes.", "The sums over the modes are given whether or not the crystal survives to each temperature, and leave out anharmonicity and thermal expansion.", "The sums also lack the part of the 4f electrons that are held in the core.", "An instability between the calculated wavevectors could be missed, as could a weak one to a uniform strain.", "The Debye temperature is that of a Debye spectrum with the same mean frequency, and can lie far from the usual one, which rests on the sound waves.", "Wavevectors q are in the reciprocal axes of the conventional cell.", "Our tests of these vibrations against measurement had no crystal with a partly filled 4f shell in the core.", "The remaining notes are on the crystal's structure and ground state.", "Tm is calculated as trivalent, with its 4f electrons held in the core, so their moment and levels are left out. Its PAW file is pslibrary's, regenerated with an added f projector that was set by agreement with VASP.", "Tm's empty 4f level may really lie below the conduction band, and narrow the gap.", "The gap in r²SCAN is usually too narrow, unless a real 4f level lies inside it."], "caution": "Some of these results are doubtful; see the notes after them.", "values": {"has_imaginary_modes": false, "highest_frequency_cm-1": 1007, "optical_frequencies_at_gamma_cm-1": [54, 75, 89, 94, 106, 109, 120, 129, 135, 154, 156, 168, 176, 186, 193, 221, 225, 227, 237, 238, 243, 267, 286, 297, 311, 333, 342, 344, 367, 402, 404, 773, 827, 828, 841, 872, 915, 964, 973], "highest_longitudinal_frequency_at_gamma_cm-1": 1006, "frequencies_at_zone_boundary_cm-1": {"q = (1, 0, 0)": [35, 50, 56, 62, 83, 84, 105, 107, 120, 127, 145, 149, 150, 161, 161, 170, 179, 210, 222, 227, 231, 245, 251, 251, 270, 280, 288, 310, 318, 339, 345, 368, 393, 432, 774, 827, 862, 865, 887, 943, 967, 969], "q = (0, 0, 1/2)": [37, 49, 56, 67, 84, 87, 95, 100, 111, 123, 142, 153, 158, 165, 167, 175, 185, 190, 191, 222, 233, 237, 246, 247, 282, 284, 312, 321, 322, 343, 355, 361, 406, 411, 774, 826, 832, 843, 866, 955, 977, 1005], "q = (1, 0, 1/2)": [45, 45, 72, 81, 93, 98, 98, 112, 124, 125, 139, 139, 157, 170, 175, 188, 197, 200, 200, 221, 222, 227, 233, 252, 280, 299, 302, 313, 321, 322, 367, 373, 392, 415, 775, 817, 825, 855, 920, 933, 969, 984], "q = (1/2, 1/2, 0)": [50, 52, 74, 80, 88, 100, 105, 114, 121, 125, 139, 145, 155, 157, 173, 177, 181, 187, 207, 217, 230, 247, 250, 255, 289, 291, 295, 300, 323, 328, 352, 366, 394, 413, 809, 836, 850, 860, 868, 952, 969, 970], "q = (1/2, 1/2, 1/2)": [62, 78, 84, 84, 97, 98, 100, 102, 129, 130, 132, 147, 162, 168, 168, 187, 189, 194, 200, 205, 218, 230, 248, 250, 291, 293, 305, 311, 327, 339, 358, 367, 391, 407, 800, 803, 838, 854, 909, 933, 970, 987]}, "dispersion_cm-1": {"(ζ, 0, 0)": {"ζ = 0": [0, 0, 0, 54, 75, 89, 94, 106, 109, 120, 130, 135, 154, 168, 176, 186, 193, 197, 221, 227, 237, 237, 243, 251, 267, 293, 297, 311, 333, 342, 350, 367, 402, 404, 773, 827, 841, 861, 872, 958, 973, 985], "ζ = 1/2*": [18, 43, 59, 74, 79, 84, 94, 107, 111, 124, 139, 144, 150, 155, 171, 182, 188, 197, 208, 224, 237, 242, 244, 263, 268, 288, 292, 317, 324, 344, 344, 367, 394, 420, 774, 827, 849, 868, 875, 958, 966, 976], "ζ = 1": [35, 50, 56, 62, 83, 84, 105, 107, 120, 127, 145, 149, 150, 161, 161, 170, 179, 210, 222, 227, 231, 245, 251, 251, 270, 280, 288, 310, 318, 339, 345, 368, 393, 432, 774, 827, 862, 865, 887, 943, 967, 969]}, "(0, ζ, 0)": {"ζ = 0": [0, 0, 0, 54, 79, 89, 94, 106, 109, 120, 129, 137, 155, 168, 176, 182, 186, 193, 221, 225, 227, 238, 243, 251, 270, 286, 297, 311, 334, 342, 344, 367, 402, 404, 827, 828, 841, 872, 895, 915, 964, 973], "ζ = 1/2*": [37, 44, 68, 81, 90, 100, 108, 111, 120, 124, 140, 140, 157, 163, 170, 172, 180, 200, 213, 214, 240, 241, 242, 256, 282, 288, 293, 305, 325, 335, 345, 367, 396, 414, 807, 836, 850, 866, 895, 931, 964, 971], "ζ = 1": [35, 50, 56, 62, 83, 84, 105, 107, 120, 127, 145, 149, 150, 161, 161, 170, 179, 210, 222, 227, 231, 245, 251, 251, 270, 280, 288, 310, 318, 339, 345, 368, 393, 432, 774, 827, 862, 865, 887, 943, 967, 969]}, "(0, 0, ζ)": {"ζ = 0": [0, 0, 0, 54, 75, 89, 94, 106, 109, 120, 135, 138, 154, 156, 168, 186, 193, 204, 221, 227, 237, 237, 243, 247, 267, 297, 297, 311, 333, 342, 347, 367, 404, 414, 773, 827, 834, 841, 872, 959, 973, 1005], "ζ = 1/4*": [23, 35, 53, 64, 72, 90, 95, 95, 110, 116, 140, 153, 156, 161, 167, 173, 191, 200, 210, 222, 230, 241, 241, 250, 270, 297, 301, 324, 328, 342, 344, 366, 404, 414, 774, 827, 833, 842, 869, 957, 975, 1005], "ζ = 1/2": [37, 49, 56, 67, 84, 87, 95, 100, 111, 123, 142, 153, 158, 165, 167, 175, 185, 190, 191, 222, 233, 237, 246, 247, 282, 284, 312, 321, 322, 343, 355, 361, 406, 411, 774, 826, 832, 843, 866, 955, 977, 1005]}}, "density_of_states": {"bin_width_cm-1": 100, "percent_of_modes": [15, 28, 21, 15, 3, 0, 0, 2, 9, 8, 0]}, "mean_frequency_cm-1": 335, "mean_frequency_by_element_cm-1": {"Tm": 123, "Mo": 306, "O": 436, "Cl": 171}, "debye_temperature_of_the_mean_frequency_K": 642, "widest_gap_cm-1": 341, "branch_groups": [{"branches": 32, "range_cm-1": [0, 374], "kinetic_energy_percent": {"O": 48, "Cl": 19, "Tm": 19, "Mo": 14}}, {"branches": 2, "range_cm-1": [391, 432], "kinetic_energy_percent": {"O": 84, "Mo": 13}}, {"branches": 8, "range_cm-1": [773, 1007], "kinetic_energy_percent": {"O": 86, "Mo": 14}}], "zero_point_energy_meV_per_atom": 62.3, "vibrational_free_energy_meV_per_atom": {"50 K": 62, "100 K": 59, "200 K": 46, "298 K": 24, "600 K": -79, "1000 K": -271}, "vibrational_entropy_J_per_K_mol_atoms": {"50 K": 2.5, "100 K": 7.8, "200 K": 17.5, "298 K": 24.8, "600 K": 39.8, "1000 K": 51.9}, "isochoric_heat_capacity_J_per_K_mol_atoms": {"50 K": 4.8, "100 K": 10.9, "200 K": 16.9, "298 K": 19.6, "600 K": 23.0, "1000 K": 24.2}, "isochoric_specific_heat_at_298_K_J_per_g_K": 0.376, "mean_on_site_force_constant_N_per_m": {"Tm": 189, "Mo": 971, "O": 266, "Cl": 73}, "rms_displacement_along_one_axis_at_298_K_Å": null, "rms_displacement_along_one_axis_at_0_K_Å": {"Tm": 0.033, "Mo": 0.035, "O": 0.065, "Cl": 0.06}, "rms_displacement_by_axis_at_298_K_Å": null}, "structure": {"cell": {"a": 10.124, "b": 7.128, "c": 6.766, "beta": 107.53}, "sites": [["Tm", "4i", 0.2229, 0, 0.1105], ["Mo", "4i", 0.3626, 0, 0.7314], ["O", "4i", 0.2958, 0, 0.4626], ["O", "4i", 0.456, 0, 0.1973], ["O", "8j", 0.2013, 0.3081, 0.1541], ["Cl", "4i", 0.0091, 0, 0.7648]], "relaxed_in": "r²SCAN", "starting_structure": "a calculated one from the Materials Project"}, "ground_state": {"method": "r²SCAN", "program": "our DFT code", "energy_above_hull_meV_per_atom": 0, "magnetic_order_without_4f_moments": "none"}, "notes_on_the_results": {"notes": ["The zone's boundary is listed only where a wave doubles the cell. The softest mode there has 43% of its kinetic energy on Tm, 34% on Mo and 22% on O, and moves the atoms mostly along b. O moves furthest.", "In the interpolation, a few waves near zero frequency give 37% of the atoms' mass-weighted mean square displacement when warm. So the displacements at 298 K are unsettled and may be far off, and those at 0 K and the sums at 50 to 200 K are less sure than the rest.", "The dispersion's lines are in the reciprocal axes of the conventional cell, and run from Γ up to the wave that doubles the primitive cell. A point with * is interpolated, which is least sure for the lowest branches, and can make a real mode imaginary. At ζ = 0 the longitudinal modes have their shift for that direction. Here the interpolation may well make the lowest modes too soft."]}, "run_times": {"this_property": ["Our DFT code, r²SCAN single point (14 atoms, 96 k-points): 18 s on 4 vCPUs (AMD EPYC).", "Our DFT code, r²SCAN single point, 107 runs: from 7 s (14 atoms, 96 k-points) to 28 s (28 atoms, 48 k-points) on 16 vCPUs (AMD EPYC), summing to 33 min.", "Our DFT code, r²SCAN DFPT permittivity and Born charges with their ground state (14 atoms, 48 k-points): 75 s on 16 vCPUs (AMD EPYC).", "phonopy, phonon spectrum and thermal properties from given force constants (14 atoms): 4 s on 4 vCPUs (AMD EPYC).", "phonopy, phonon density of states from given force constants (14 atoms): 3 s on 4 vCPUs (AMD EPYC).", "phonopy, phonon dispersion from given force constants (14 atoms): 2 s on 4 vCPUs (AMD EPYC).", "Together these used 9.2 vCPU-hours."]}}